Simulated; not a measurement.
{"formula": "La2Ir4AlSi3", "space_group": "P-4m2", "property": "electric field gradients and quadrupole couplings", "method": {"name": "r²SCAN", "program": "dft", "known_error": "These runs use's own PAW data, which differ from the ground state's."}, "notes": ["The gradients are for atoms at rest. Vzz is the tensor's principal value of largest size. A coupling is the size of eQVzz/h, for the isotope's tabulated quadrupole moment Q (Stone, IAEA, INDC(NDS)-0833, 2021). A site's number counts its element's sites in the structure's order.", "Spin–orbit coupling is left out, which can move the gradients at and beside Ir. In our tests it moved some heavy elements' by next to nothing, and Bi's in Bi₂Se₃ by over half."], "caution": "Some of these results are doubtful; see the notes after them.", "values": {"sites": {"La": {"Vzz_1e21_V_per_m2": 6.33, "asymmetry": 0.26, "isotope": "139La", "quadrupole_coupling_size_MHz": 31.5, "highest_NQR_line_MHz": 6.71}, "Ir1": {"Vzz_1e21_V_per_m2": 9.4, "asymmetry": 0.0, "Vzz_axis": "along c", "isotope": "191Ir", "quadrupole_coupling_size_MHz": 185, "highest_NQR_line_MHz": 92.7}, "Ir2": {"Vzz_1e21_V_per_m2": 8.55, "asymmetry": 0.0, "Vzz_axis": "along c", "isotope": "191Ir", "quadrupole_coupling_size_MHz": 169, "highest_NQR_line_MHz": 84.3}, "Ir3": {"Vzz_1e21_V_per_m2": 19.8, "asymmetry": 0.05, "Vzz_axis": "at right angles to c", "isotope": "191Ir", "quadrupole_coupling_size_MHz": 390, "highest_NQR_line_MHz": 195}, "Al": {"Vzz_1e21_V_per_m2": -0.85, "asymmetry": 0.0, "isotope": "27Al", "quadrupole_coupling_size_MHz": 3.0, "highest_NQR_line_MHz": 0.899}, "Si1": {"Vzz_1e21_V_per_m2": -1.49, "asymmetry": 0.0}, "Si2": {"Vzz_1e21_V_per_m2": -1.75, "asymmetry": 0.13}}}, "structure": {"cell": {"a": 4.183, "c": 10.182}, "sites": [["La", "2g", 0, 0.5, 0.2526], ["Ir", "1a", 0, 0, 0], ["Ir", "1b", 0.5, 0.5, 0], ["Ir", "2g", 0, 0.5, 0.6348], ["Al", "1c", 0.5, 0.5, 0.5], ["Si", "1d", 0, 0, 0.5], ["Si", "2g", 0, 0.5, 0.8756]], "relaxed_in": "r²SCAN", "starting_structure": "a calculated one from the Alexandria database"}, "ground_state": {"method": "r²SCAN", "program": "dft", "energy_above_hull_meV_per_atom": 16, "magnetic_order": "none"}, "notes_on_the_results": {"notes": ["By Löwdin's projections in the DFT code, Ir1's d orbitals hold 8.08 electrons, and dxy + dx²−y² − (dxz + dyz)/2 − dz² is −0.22, with z along the axis of Vzz; Ir2's d orbitals hold 8.07 electrons, and dxy + dx²−y² − (dxz + dyz)/2 − dz² is −0.20, with z along the axis of Vzz; Ir3's d orbitals hold 8.16 electrons, and dxy + dx²−y² − (dxz + dyz)/2 − dz² is −0.06, with z along the axis of Vzz. These counts move charge from anions to cations, so they compare only between sites with like neighbours, and to about 0.03 electron. A positive imbalance makes Vzz more positive, but uneven p orbitals, which aren't counted, often outweigh it.", "The gradient at Ir1, Ir2 and Ir3 is less sure than the known error says.", "At La, Al, Si1 and Si2, a coarser mesh of k-points may change the gradient by up to a quarter, or by 0.04 × 10²¹ V/m² where it is small."]}, "run_times": {"this_property": ["r²SCAN single point with electric field gradients (10 atoms, 2,250 k-points): 3.4 min on 4 vCPUs (Intel Xeon).", "r²SCAN single point with electric field gradients on a coarser k-mesh as a check (10 atoms, 1,024 k-points): 69 s on 4 vCPUs (Intel Xeon).", "r²SCAN single point (10 atoms, 486 k-points): 35 s on 4 vCPUs (AMD EPYC).", "Together these used 20 vCPU-minutes."]}}